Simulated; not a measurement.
{"formula": "Cs2KGaF6", "space_group": "Fm-3m", "property": "Bader charges", "method": {"name": "r²SCAN, with Bader's analysis of the density", "program": "our DFT code", "known_error": "In our tests on over 100 crystals, our DFT code's and VASP's mean charges of an element differed by 0.01 e in the median, and by about 0.3 e at most, in perchlorates, where our DFT code's match a calculation with all the electrons."}, "notes": ["A Bader charge is not an oxidation state: in a salt it's usually smaller, and in an alloy it also counts how the atoms share the space.", "Our own script averages the atoms' charges, and gives any maximum of the density on a bond between two like atoms of a non-metal or metalloid to those atoms.", "The remaining notes are on the crystal's structure and ground state.", "The gap of a halide in r²SCAN is typically 25 to 35% too narrow, by our tests."], "structure": {"cell": {"a": 8.977}, "sites": [["Cs", "8c", 0.25, 0.25, 0.25], ["K", "4a", 0, 0, 0], ["Ga", "4b", 0.5, 0.5, 0.5], ["F", "24e", 0.2877, 0, 0]], "relaxed_in": "r²SCAN", "starting_structure": "a calculated one from the Materials Project"}, "values": {"mean_charges_e": {"Cs": 0.92, "K": 0.89, "Ga": 2.18, "F": -0.82}, "mean_basin_volumes_Å3": {"Cs": 33.2, "K": 18.0, "Ga": 6.5, "F": 15.0}}, "ground_state": {"method": "r²SCAN", "program": "our DFT code", "energy_above_hull_meV_per_atom": 0, "magnetic_order": "none"}, "run_times": {"this_property": ["Our DFT code, r²SCAN single point with Bader charges (10 atoms, 6×6×6 k-mesh): 6 s on 4 vCPUs (Intel Xeon)."]}}